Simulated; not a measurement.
{"formula": "Ag2HgGeS4", "space_group": "Pc", "property": "point defect", "of": {"defect": "Fe on Ge's site"}, "method": {"name": "r²SCAN supercell at one k-point, searched from several starting structures in PBEsol, corrected for its size, and set against HSE06's band edges", "program": "VASP 6.6.1, with our DFT code for the band edges and the permittivity, and pydefect 0.10.1 for the correction", "known_error": "Twenty-nine levels of Ti to Cu, nearly all in tetrahedral semiconductors, were 0.2 eV from measured ones on average, but both in gaps of over 3.5 eV were 0.8 too high; formation energies were 0.5 eV off for Schottky and Frenkel pairs, nearly all in halides, and a like calculation of neutral oxygen vacancies was 0.8 eV off."}, "notes": ["Charges from +2 to −4 were calculated, in a supercell of 48 atoms whose images lie 9.6 Å apart. There, at one mean-value k-point, away from Γ, VASP relaxed 32 defect structures with PBEsol, and then, with r²SCAN, the best at each charge that the defect held. A relaxation stops, often at its first step in the second functional, once it is predicted to gain under 4 meV more in the first or 8 meV in the second, and that gain is counted. One that runs out of steps may have up to 50 meV left. The size correction (after Kumagai and Oba) uses a static permittivity of 12.0 to 13.4 by axis.", "Where Fe has a partly filled d or f shell, its levels are less sure, since r²SCAN misplaces such a shell.", "Only the nearest neighbours are listed, so longer bonds may be left out.", "The remaining notes are on the crystal's structure and ground state.", "r²SCAN puts Cu's and Ag's filled d levels too high, so such a compound's gap is typically 0.6 to 1.1 eV too narrow, and can close."], "caution": "Some of these results are doubtful; see the notes after them.", "values": {"host_band_gap_eV": 1.54, "stable_charges": [-1], "further_charges_may_be_stable": true, "transition_levels": [], "formation_energy_with_fermi_level_at_valence_band_top_eV": {"-1": 1.53, "-2": 3.51}, "formation_energy_with_fermi_level_in_mid_gap_eV": 0.76, "growth_for_these_energies": {"favours_the_defect": "most", "chemical_potentials_from_elements_at_0_K_eV": {"Fe": -1.55, "Ge": -1.43}, "in_equilibrium_with": ["solid HgS from the Materials Project", "solid FeS₂ from the Materials Project", "solid Ag₈GeS₆ from the Materials Project"]}, "unpaired_electrons": {"-1": 5}}, "structure": {"cell": {"a": 6.661, "b": 6.928, "c": 10.405, "beta": 129.46}, "sites": [["Ag", "2a", 0, 0.1512, 0], ["Ag", "2a", 0.2283, 0.317, 0.7537], ["Hg", "2a", 0.7211, 0.3116, 0.2383], ["Ge", "2a", 0.491, 0.1822, 0.4975], ["S", "2a", 0.1596, 0.1835, 0.5001], ["S", "2a", 0.3676, 0.3322, 0.267], ["S", "2a", 0.6081, 0.1179, 0.9922], ["S", "2a", 0.8278, 0.3295, 0.7285]], "relaxed_in": "r²SCAN", "starting_structure": "a calculated one from the Materials Project"}, "ground_state": {"method": "r²SCAN", "program": "our DFT code", "energy_above_hull_meV_per_atom": 0, "magnetic_order": "none"}, "notes_on_the_results": {"notes": ["Aligned by the mean electrostatic potential, HSE06's valence-band top lies 0.44 eV below r²SCAN's, and its conduction-band bottom 0.23 eV above r²SCAN's, whose gap is 0.86 eV with the supercell's settings. These values leave out spin–orbit coupling, which narrows the ground state's gap by 0.02 eV. Unless it is said below, a deep level stays put while those edges move, so its depth changes by that edge's shift.", "It isn't clear whether one of its orbitals shifts with a band edge from r²SCAN to HSE06, which leaves its acceptor level (between 0.35 and 0.71 eV above the valence-band top) unsettled.", "At a charge of −1, with five unpaired electrons and 81% of the atoms' spin on one Fe, it has 4 S at 2.27 Å, where Ge had 4 S at 2.23 Å. At a charge of +2, with two unpaired electrons and 77% of the atoms' spin on one Fe, it has 4 S at 2.17 Å, where Ge had 4 S at 2.23 Å.", "At a charge of +2 the defect can capture an electron from the conduction-band bottom, which frees 1.02 eV. Its luminescence isn't settled, since its level (+2/+1) turns on whether one of its orbitals moves with a band edge, which is in doubt, so these numbers are only for information. The atoms then move, by 3.4 amu^½ Å in mass-weighted distance, and give 0.16 eV to phonons, so the emission peaks at 0.85 eV. Of that relaxation, 0.06 eV is the correction for the cell's size, mostly for the ions' polarisation beyond it. The motion and its forces are only those within the cell. By the forces that set off that motion, the phonons' mean energy is 27 meV, and so the Huang–Rhys factor is 6.1. That makes the band 0.16 eV wide at half its height in the cold, and 0.23 eV at 300 K. The two states' parabolas cross 1.1 eV up, which is the classical barrier to capture without light. Any error in HSE06's gap passes into these energies. This capture is at the level (+2/+1), 0.52 eV above the valence-band top and 1.02 eV below the conduction-band bottom. That isn't among the levels above, since the state at a charge of +1 misses being stable by 0.11 eV where it comes nearest. In that state, with three unpaired electrons and 86% of the atoms' spin on one Fe, it has 4 S at 2.18 to 2.20 Å, where Ge had 4 S at 2.23 Å.", "The charge +1 misses being stable by 0.11 eV. But its hole is taken to move with the valence-band top from r²SCAN to HSE06, which adds 0.44 eV, while those at +2 aren't, in much the same structure. So it may be stable, and its energy and levels aren't settled. Whether a charge more positive than −1 is stable isn't known, since that turns on an energy that this method can't give.", "These numbers aren't settled, and are only for information. With the Fermi level at the valence-band top, the formation energy came out at 0.31 eV at a charge of +2, 0.82 eV at +1 and 1.26 eV at 0. Counted from the valence-band top, the runs put the level (+2/−1) at 0.41 eV.", "With the Fermi level at the valence-band top, the formation energy is 9.37 eV at a charge of −4. By these runs that charge is never stable, and in a larger cell the defect may not keep it.", "With the Fermi level less than 0.01 eV below the conduction-band bottom its energy is below zero, so it would form until it had pushed the Fermi level back."]}, "run_times": {"this_property": ["Our DFT code, HSE06 single point with band energies (16 atoms, 54 k-points, bands at 1 k-point): 2.2 min on 32 vCPUs (AMD EPYC).", "Our DFT code, r²SCAN single point with band energies (16 atoms, 54 k-points, bands at 4 k-points): 20 s on 4 vCPUs (AMD EPYC 9R45).", "Our DFT code, r²SCAN DFPT Γ-point phonons, permittivity and Born charges with their ground state (16 atoms, 72 k-points, 294-point k-mesh for the density and further k-points of its own for the field's response): 9.4 min on 16 vCPUs (Intel Xeon).", "pydefect, finite-size charge corrections, 36 runs: 2 to 3 s each on 4 vCPUs (AMD EPYC), summing to 78 s.", "Its runs, timed or not, include those on the perfect crystal, and any on an element, but not those behind its hull of competing phases."]}}